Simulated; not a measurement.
{"formula": "La8P3NSe4", "space_group": "R-3m", "property": "plasma frequency and Fermi velocity", "method": {"name": "r²SCAN+rVV10", "program": "The DFT code and BoltzTraP2 26.3.1", "known_error": "In our tests on 28 metals, its plasma frequencies missed the measured ones by 13% in the median and were mostly too high, most of all in the magnets Fe and FeSn, at 1.7 and 2.6 times the measured."}, "notes": ["BoltzTraP2 interpolated the bands from 417 irreducible k-points. The sums over the Fermi surface are at 300 K, without spin–orbit coupling. The plasma frequency is Drude's, unscreened. All electrons are taken to have one mean free path λ, which isn't calculated. Correlations that make electrons heavier are left out."], "values": {"plasma_frequency_eV": 3.04, "rms_fermi_velocity_1e5_m_per_s": 5.44, "resistivity_times_mean_free_path_1e-16_ohm_m2": 30.3, "lowest_plasma_frequency_eV": 2.62, "highest_plasma_frequency_eV": 3.23, "resistivity_times_mean_free_path_along_best_axis_1e-16_ohm_m2": 27.4, "resistivity_times_mean_free_path_along_worst_axis_1e-16_ohm_m2": 38.7}, "structure": {"cell": {"a": 8.383, "c": 21.043}, "sites": [["La", "6c", 0, 0, 0.2449], ["La", "18h", 0.1577, 0.8423, 0.5739], ["P", "9d", 0.5, 0, 0.5], ["N", "3b", 0, 0, 0.5], ["Se", "3a", 0, 0, 0], ["Se", "9e", 0.5, 0, 0]], "relaxed_in": "r²SCAN+rVV10", "starting_structure": "a calculated one from the Alexandria database"}, "ground_state": {"method": "r²SCAN+rVV10", "program": "dft", "energy_above_hull_meV_per_atom": 45, "magnetic_order": "none"}, "notes_on_the_results": {"notes": ["The plasma frequency is 3.23 eV in the ab plane and 2.62 along c, with a root mean square of 3.04. On their own k-mesh, these sums have 0.32 states per eV and atom at the Fermi level.", "The resistivity times λ is 27.4 × 10⁻¹⁶ Ω m² in the ab plane and 38.7 along c, with a harmonic mean of 30.3."]}, "run_times": {"this_property": ["r²SCAN+rVV10 single point with band energies, 7 runs (16 atoms, 5×5×5 k-mesh): from 15 s (bands at 32 k-points) to 53 s (bands at 320 k-points) on 16 vCPUs (AMD EPYC), summing to 4.3 min.", "BoltzTraP2, band interpolation and Boltzmann transport, 4 runs (16 atoms, 5 bands): from 3 s (32 irreducible k-points) to 3 s (417 irreducible k-points) on 4 vCPUs (AMD EPYC), summing to 12 s.", "Together these used 70 vCPU-minutes."]}}